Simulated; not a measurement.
{"property": "adsorption energy", "adsorbate": "Hf(NMe2)4", "adsorbate_name": "tetrakis(dimethylamido)hafnium", "adsorbate_formula": "C8H24HfN4", "surface": "bare Rh(111)", "series": ["Adsorption of compounds of Hf on bare Rh(111), changing the ligands", "Adsorption of the compounds M(NMe2)4 on bare Rh(111), changing the central atom M", "Adsorption of Hf(NMe2)4 on the close-packed faces of bare metals, changing the metal"], "definition": "The energy of the slab with one adsorbate, less those of the relaxed clean slab and the free adsorbate, so that a negative one means binding. It has no zero-point, thermal or spin–orbit term.", "method": "Plane-wave PAW DFT, with a dipole correction and Gaussian smearing of 0.2 eV, extrapolated to none. r²SCAN+rVV10 relaxed the slabs at a cutoff of 570 eV with a shifted 2×2 mesh, and their energies are single points with a Γ-centred 3×3 mesh. rev-vdW-DF2 and vdW-DF2 each relaxed the lowest structure and its references again, with no search of its own (so a looser form may be lower in it) and with the slab scaled to its own lattice, at 510 eV (570 for vdW-DF2). The free adsorbate is in a box, at Γ with 0.01 eV of smearing, relaxed from a conformer that the learned potential OrbMol chose. The DFT code's cutoffs are the middle of a smooth edge, and its single points have its search for lower electronic states. The slab's runs have no spin, though r²SCAN+rVV10 would lower the clean one's free energy at this smearing by 0.10 eV by making it magnetic, which is probably an artefact.", "slab": "The slab was cut from the bulk crystal, with 4 atomic layers. The lowest 2 are held at the bulk's places. Its cell has 64 Rh, and one adsorbate on one side, which is 1.01 per nm².", "search": "The learned potential PET-MAD with D3 and another learned potential proposed poses from 240 starts and 48 further moves. DFT took a few steps in 10 trials, and went on to relax 2. The search was for the whole molecule, and didn't look for its reactions, whose products may lie much lower. Starts were put in contact, so a barrier may lie between the gas and a structure here.", "known_errors": "Against 16 measured energies of NH₃ and small organic molecules on Cu, Ag, Au and Pt, r²SCAN+rVV10 failed our check. It missed them by 0.22 eV on average (31% of their mean), always binding too strongly, and changes between like cases by 0.22 eV (42%). The other methods' errors in the energies were 11% in rev-vdW-DF2, 34% in vdW-DF2 and 55% in RPBE (4 cases). None of those adsorbates had Hf. Against the RPA on its own structures, on Cu, Ru, Mo and TiN, r²SCAN+rVV10 bound molecules more strongly by 0.42 eV on average (44%, in 38 cases), and atoms and radicals by 0.45 eV (12%, in 17). rev-vdW-DF2 did so by 21% and 13%. In 70 random cases, two searches that were at least as thorough as this one differed by over 0.05 eV in five (by up to 1.2 eV, or about 50%), and in a sixth only one of them found a minimum with the molecule whole. So a lower structure is missed in a few per cent or more. In 25 cases, 1.3 to 2 times the area moved the energy by 0.02 eV on average (1%), and 0.19 at most. On ten metallic faces two more held layers moved CO's and O's energies by 0.06 eV on average (2%), and by 0.13 at most.", "adsorption_energy_eV": {"r²SCAN+rVV10": -4.11, "rev-vdW-DF2": -3.37, "vdW-DF2": -2.02}, "agreement": "The 3 functionals agree on the sign. They span 2.09 eV, or 51% of r²SCAN+rVV10's value.", "log10_of_the_desorption_rate_per_s": {"about": "Only an estimate, which takes the binding energy for the barrier. Its prefactor of 1e16 per second is assumed, and could be off by two or three powers of ten. Each 0.1 eV of error in the energy is about another, and r²SCAN+rVV10 mostly binds too strongly, so the true rate is probably higher, and may lie outside the range. A reaction may come first.", "150 °C": {"r²SCAN+rVV10": -33, "range_over_the_functionals": [-33, -8]}, "300 °C": {"r²SCAN+rVV10": -20, "range_over_the_functionals": [-20, -2]}}, "in_r²SCAN+rVV10": {"geometry": {"about": "A bond here is a distance within 0.4 Å of the sum of two covalent radii, or 0.3 Å with H.", "binding": "Its Hf is bonded to 3 Rh of the surface; 3 of its N are each bonded to 1 Rh of the surface.", "bonds_to_the_surface": {"adsorbate Hf (which had bonds to 4 N) to surface Rh": {"ang": [2.76, 2.81, 2.82], "bond_index_ICOBI": [0.36, 0.28, 0.28]}, "adsorbate N (which had bonds to 2 C and 1 Hf) to surface Rh": {"ang": [2.17, 2.17, 2.19], "bond_index_ICOBI": [0.36, 0.36, 0.34]}}, "height_of_its_lowest_N_over_the_outermost_Rh_ang": 2.31, "its_most_changed_bonds_free_and_adsorbed_ang": {"Hf–N": [[2.034, 2.142], [2.034, 2.138], [2.035, 2.138], [2.034, 2.085]], "C–N": [[1.445, 1.466], [1.445, 1.466], [1.445, 1.462], [1.449, 1.462]], "C–H": [[1.1, 1.112], [1.101, 1.112], [1.101, 1.112], [1.101, 1.112]]}, "largest_move_in_the_slab_but_for_H_ang": {"Rh": 0.25}, "shortest_distance_to_its_periodic_images_ang": 2.77}, "parts_of_the_energy_eV": {"straining_the_slab": 0.62, "straining_the_adsorbate": 1.29, "between_its_periodic_images_without_the_slab": -0.06, "joining_the_two_in_those_shapes": -5.96}, "rVV10's_term_within_the_whole_eV": -1.51, "bader_charges_e": {"net_on_the_adsorbate's_atoms": 0.26, "at_its_closest_bonds_before_and_after": {"adsorbate Hf (which had bonds to 4 N)": [2.4, 2.3], "adsorbate N (which had bonds to 2 C and 1 Hf)": [-1.27, -1.15], "surface Rh": [-0.06, -0.05]}}, "dipole_of_the_free_adsorbate_debye": 0.01, "work_function_clean_and_covered_eV": [5.23, 3.36], "d_band_centre_of_the_clean_site_from_the_fermi_level_eV": {"Rh": -1.91}, "other_relaxed_structures": [{"binding": "Its Hf is bonded to 3 Rh of the surface; 3 of its N are each bonded to 1 Rh of the surface.", "closest_bonds": ["adsorbate Hf (which had bonds to 4 N) to surface Rh, 2.76 Å", "adsorbate Hf (which had bonds to 4 N) to surface Rh, 2.82 Å"], "energy_from_the_same_zero_eV": -4.07}], "structure": {"about": "In Å, from the slab's nearest atom, with z along the outward normal.", "cell_ang": [[10.714, 0.0, 0.0], [-5.357, 9.279, 0.0], [0.0, 0.0, 30.0]], "adsorbate": ["Hf -1.45 0.81 2.28", "C -2.40 0.26 5.36", "N -1.50 0.78 4.36", "C -0.38 1.43 5.03", "H -1.90 -0.48 6.01", "H -2.79 1.05 6.01", "H -3.25 -0.24 4.90", "H -0.72 2.25 5.68", "H 0.34 1.84 4.33", "H 0.17 0.72 5.68", "C -3.37 -1.67 2.53", "N -3.30 -0.26 2.13", "C -4.55 0.37 2.53", "H -4.21 -2.17 2.01", "H -2.46 -2.21 2.28", "H -3.56 -1.76 3.61", "H -4.57 1.43 2.28", "H -4.73 0.25 3.61", "H -5.41 -0.10 2.01", "C -2.61 3.62 2.61", "N -1.41 2.94 2.11", "C -0.26 3.73 2.53", "H -3.52 3.11 2.31", "H -2.67 4.65 2.20", "H -2.57 3.69 3.71", "H 0.68 3.24 2.27", "H -0.26 4.72 2.02", "H -0.30 3.93 3.61", "C 1.68 0.38 2.53", "N 0.42 -0.22 2.11", "C 0.42 -1.60 2.62", "H 1.72 1.44 2.28", "H 1.83 0.25 3.61", "H 2.54 -0.11 2.02", "H -0.49 -2.13 2.32", "H 1.27 -2.17 2.20", "H 0.50 -1.60 3.71"], "nearest_atoms_of_the_slab": ["Rh 0.00 0.00 0.00", "Rh -1.42 2.45 -0.01", "Rh -2.82 0.01 0.02", "Rh -4.10 -2.29 -0.25", "Rh -5.46 0.05 -0.25", "Rh -0.06 4.71 -0.25", "Rh 2.63 0.05 -0.25", "Rh -2.77 4.71 -0.26", "Rh 1.28 -2.30 -0.25", "Rh -4.12 2.39 -0.24", "Rh 1.29 2.38 -0.25", "Rh -1.41 -2.30 -0.25", "Rh -6.77 -2.28 -0.25", "Rh 2.62 4.68 -0.24", "Rh 3.94 2.38 -0.25", "Rh -5.44 4.68 -0.24"]}}, "as_the_other_functionals_relaxed_it": {"rev-vdW-DF2": {"lattice_longer_by_percent": 0.6, "bond_from_its_Hf_to_Rh_ang": 2.79}, "vdW-DF2": {"lattice_longer_by_percent": 4.3, "binding": "Its Hf is bonded to 1 Rh of the surface; 3 of its N are each bonded to 1 Rh of the surface.", "bond_from_its_Hf_to_Rh_ang": 2.9}}, "orbital_levels_from_the_vacuum_eV": {"about": "An empty level within 1.2 eV of the vacuum is left out.", "r²SCAN+rVV10": {"free_adsorbate": {"highest_filled": -4.74}}}, "runs_below": "They are those on the slab with its adsorbate, and any that ran out of memory. The references' had like inputs, and are left out with their warnings. The first steps were stopped after six on purpose, which the DFT code can call a failure.", "run_times": ["run in the DFT code that needed more memory, 2 runs: 73 to 600 s each on 8 vCPUs (AMD EPYC).", "relaxations with a learned potential, and not DFT (101 atoms): 56 s on one shared H100.", "search for poses with the learned potential PET-MAD-S 1.6.0 and D3 (101 atoms): 1,319 s on 16 vCPUs (AMD EPYC).", "r²SCAN+rVV10 first steps from several poses in the DFT code, 3 runs (101 atoms): 557 to 1,076 s each on 8 vCPUs (AMD EPYC).", "r²SCAN+rVV10 relaxation (101 atoms): 110 s on 8 vCPUs (AMD EPYC).", "r²SCAN+rVV10 single point (101 atoms): 638 s on 16 vCPUs (Intel Xeon).", "r²SCAN+rVV10 single point (101 atoms): 620 s on 8 vCPUs (AMD EPYC).", "rev-vdW-DF2 relaxation (101 atoms): 413 s on 8 vCPUs (Intel Xeon).", "rev-vdW-DF2 single point (101 atoms): 118 s on 8 vCPUs (AMD EPYC).", "vdW-DF2 relaxation (101 atoms): 305 s on 8 vCPUs (AMD EPYC).", "vdW-DF2 single point (101 atoms): 68 s on 16 vCPUs (AMD EPYC)."]}